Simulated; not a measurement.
{"formula": "PtAl2", "space_group": "Fm-3m", "property": "surface energy and work function", "of": {"face": "(1 0 0)", "termination": "half a plane of Pt, with 2 Al at 1.48 Å beneath it as cut"}, "method": {"name": "r²SCAN on a slab", "program": "dft", "known_error": "In our r²SCAN tests, work functions were 0.2 eV too low on average and up to 0.7 (37 faces of 16 crystals), and five elements' mean surface energies within 21% of measurement; compounds' are untested."}, "notes": ["The surface stress is rough: in our test on one face of a metal, it went from 0.8 to 1.9 N/m with the mesh and the thickness.", "The cut leaves half of one plane on each side, and a face that ends in a whole plane can have very different values.", "The cut breaks 23.0 Pt–Al (2.56 Å) and 11.5 Al–Al (2.95 Å) bonds per nm², for the two new faces together.", "The slab is bare and stoichiometric. A learned potential (PET-OMat) chose its cut and starting positions, from which r²SCAN relaxed it. A reconstruction may have been missed, and no other thickness was tried.", "The values leave out spin–orbit coupling."], "values": {"surface_energy_J_per_m2": 1.86, "work_function_eV": 4.17, "tensile_surface_stress_averaged_over_directions_N_per_m": 0.7, "outer_atoms_move_out_from_slab_middle_A": {"Pt": -0.2}}, "structure": {"cell": {"a": 5.904}, "sites": [["Pt", "4a", 0, 0, 0], ["Al", "8c", 0.25, 0.25, 0.25]], "relaxed_in": "r²SCAN", "starting_structure": "a measured one from the Crystallography Open Database", "slab": {"atoms": 30, "thickness_A": 14.8, "surface_cell": {"a": 5.9, "b": 5.9, "gamma": 90.0}}}, "ground_state": {"method": "r²SCAN", "program": "dft", "energy_above_hull_meV_per_atom": 0, "magnetic_order": "none"}, "notes_on_the_results": {"notes": ["Another cut of this face gives 1.78 J/m², as the mean of its two sides."]}, "run_times": {"this_property": ["The learned potential PET-OMat, first guess at the structure, which DFT may not use (3 atoms): 9 s on 4 vCPUs (AMD EPYC).", "The learned potential PET-OMat, screening and relaxations of candidate slabs, 3 runs (at most 112 atoms): from 26 s (1 face) to 93 s (7 faces) on 16 vCPUs (AMD EPYC), summing to 2.5 min.", "r²SCAN relaxation in a fixed cell, 5 runs (cell with vacuum): from 16 s (15 atoms, 81 k-points, 3 steps) to 3.3 min (42 atoms, 36 k-points, 5 steps) on 16 vCPUs (AMD EPYC), summing to 6.2 min.", "r²SCAN single point, 4 runs: from 20 s (3 atoms, 3,380 k-points) to 58 s (6 atoms, 2,200 k-points) on 4 vCPUs (Intel Xeon), summing to 2.4 min.", "r²SCAN single point, 5 runs: from 19 s (21 atoms, 130 k-points, cell with vacuum) to 55 s (42 atoms, 65 k-points, cell with vacuum) on 16 vCPUs, summing to 3.3 min.", "Together these used 3.4 vCPU-hours.", "These runs were for 5 cuts of its faces together."]}}